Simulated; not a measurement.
{"material": "amorphous SiO₂/largely crystalline HfO₂ with an oxide layer of 75% Sn and 25% Al", "family": "dipole layers between amorphous silica and largely crystalline hafnia", "design": {"dopant": "Sn", "codopant": "Al", "share": 25}, "added_cations_1e14_per_cm2": {"Al": 1.81, "Sn": 5.44}, "method": "Learned potentials made this structure. NEP89 quenched the two films, and PET-MAD relaxed them, and then, with every mass set to 25 u, melted the middle of the stack at 5000 K, held it at 3200 K for 4.5 ps, cooled it to 1400 K in 9 ps and then to 100 K, and relaxed it. r²SCAN at 500 eV (PAW, Γ point, dipole correction) then relaxed it for up to 12 steps, towards 0.12 eV/Å. Atoms tagged 0 stayed where the potentials put them, and those tagged 2 moved as one body. The undoped stacks' and crystalline oxides' values were calculated beforehand in the DFT code, with the same PAW files. A threshold shift is the vacuum step of a blank, which is the same stack with a layer of HfO₂, less this stack's.", "check_against_measurements": "This method missed its check: for six elements, differences between mean shifts were 0.32 V off, where 0.25 was allowed and predicting no change gives 0.44. That supports a large change's direction, and not its size. The other quantities are unchecked. Measured with Al alone, in other stacks: +40 mV for each 10¹⁴/cm² (Suarez-Segovia et al., IEEE Electron Device Letters), and +0.12 V for 0.56 nm of its oxide (Zheng et al., IEEE Transactions on Electron Devices, 2022). No measured shift was compared for Sn.", "limits": "There is no silicon channel, gate metal or fixed charge, and the layer was put at the interface by hand. The potentials have no explicit long-range electrostatics. PET-MAD's energies favour large dipoles more than r²SCAN's do, so it probably exaggerates differences between layers. The slab's free faces can set its gap. The melt's height is fixed by an assumed volume for each oxide, which the added thickness mostly repeats.", "note": "This is one small glass. Its step scatters from glass to glass by 0.6 to 1.2 V, depending on the layer, so only the mean of many is a prediction. A state's shares are as the DFT code divides it among the atoms, and another division would give other shares.", "zero_of_the_shifts": "The blank only adds HfO₂ to HfO₂, which should shift nothing, yet its vacuum step lies 0.26 ± 0.05 V from that of the stack with no layer, for an unknown cause. So the zero of these shifts is unsure by about that much, and those from the blank were mostly more negative than the measured ones.", "threshold_shift_of_all_cells_V": {"mean": 0.015, "standard_error": 0.067, "cells": 117, "mean_from_the_stack_with_no_layer": 0.282}, "r2SCAN": {"vacuum_step_hafnia_less_silica_eV": -1.232, "slab_gap_eV": 3.439, "highest_filled_state_shares": {"Si": 0.02, "O": 0.96, "Hf": 0.02, "Al": 0.0, "Sn": 0.01}, "lowest_empty_state_shares": {"Si": 0.05, "O": 0.59, "Hf": 0.02, "Al": 0.02, "Sn": 0.33}, "threshold_shift_V": -0.295, "largest_force_left_eV_per_angstrom": 0.153, "dopants": {"Al": {"effective_coordination_number": 4.66, "oxygen_bond_angstrom": 1.849, "share_of_its_oxygens_on_Si": 0.56, "share_of_its_oxygens_on_Hf": 0.22}, "Sn": {"effective_coordination_number": 5.1, "oxygen_bond_angstrom": 2.04, "share_of_its_oxygens_on_Si": 0.41, "share_of_its_oxygens_on_Hf": 0.52}}, "Si_O_Si_bridges": 41, "oxygens_on_one_Si": 14, "O_O_bonds": 0}, "structure_from_the_learned_potentials": {"cell_angstrom": [10.5, 10.5, 29.0], "elements": "Si Si O O Si O Si O Si Si O O O O O O Si O O Si O O Si O O O O O Si O O O O Si O O Si Si O O Si O Si Si O O Si Si O O O O O O Si O O O O O O O Si O O Si O Si Si O O Si O O O Hf Hf O Hf Hf O Hf Hf O O O O O O Hf O O O O O O O O O Hf Hf O O O Hf Hf O O O Hf O O O O Hf O Hf O O Hf Hf O Hf Hf Hf Hf O O O O O Hf O Hf O O O O O Hf O O O Hf O Al O O O O Sn O O O Sn O O Sn Sn O O Sn Al O O O Sn", "tags": "10101111000111100010000110110000000110011110001110101001110001100001000111221222111212212211122122212112111212222121112212112121112222112121112211111111111111111111111", "positions_angstrom": [[1.702, 2.212, 11.974], [3.743, 7.962, 6.159], [0.068, 6.659, 14.944], [6.683, 7.696, 8.054], [6.729, 7.017, 11.882], [1.203, 7.75, 9.534], [7.555, 9.494, 14.646], [2.691, 5.607, 9.146], [7.82, 4.75, 7.212], [2.595, 2.684, 7.488], [5.491, 1.182, 6.325], [3.059, 9.625, 10.888], [2.858, 6.082, 11.888], [5.147, 1.491, 13.494], [5.262, 0.224, 10.723], [7.615, 5.301, 8.73], [2.109, 6.927, 8.468], [10.08, 1.79, 8.324], [4.726, 8.118, 10.014], [6.416, 6.373, 8.938], [4.412, 10.348, 8.287], [3.906, 3.559, 7.807], [4.159, 0.345, 6.751], [8.224, 9.828, 13.15], [4.403, 9.444, 13.107], [9.396, 4.462, 7.048], [4.367, 3.978, 12.836], [6.294, 2.519, 11.449], [6.806, 7.455, 6.442], [1.114, 6.364, 7.336], [6.284, 1.548, 8.821], [2.072, 2.208, 8.924], [2.573, 7.153, 5.306], [4.028, 4.717, 8.928], [5.128, 5.672, 8.275], [0.549, 1.627, 10.954], [10.478, 8.828, 9.364], [6.64, 1.864, 7.256], [7.368, 5.939, 6.186], [1.895, 3.784, 11.63], [1.928, 2.821, 14.852], [1.41, 1.93, 13.575], [8.291, 9.595, 11.537], [9.496, 8.738, 6.514], [3.752, 9.564, 5.858], [1.523, 3.654, 6.815], [5.669, 2.986, 12.924], [0.752, 1.33, 9.366], [4.264, 4.176, 10.401], [0.493, 5.216, 5.119], [6.393, 6.21, 10.543], [6.892, 3.44, 6.979], [3.122, 1.576, 11.686], [9.544, 8.254, 8.075], [1.056, 6.641, 5.744], [7.197, 8.448, 11.305], [9.635, 9.05, 10.749], [7.858, 0.467, 10.744], [3.296, 7.754, 7.723], [2.926, 1.389, 6.597], [8.011, 1.134, 6.858], [5.836, 2.542, 16.55], [3.331, 4.533, 11.697], [10.473, 7.84, 5.561], [5.292, 7.533, 5.826], [9.605, 1.288, 6.83], [10.063, 10.273, 6.449], [6.509, 1.296, 10.406], [0.107, 3.94, 6.111], [7.954, 8.522, 5.972], [10.096, 2.412, 5.722], [4.299, 9.657, 9.771], [3.368, 3.926, 18.065], [8.631, 7.918, 17.979], [1.976, 4.052, 22.064], [8.696, 0.551, 23.446], [7.01, 2.269, 18.222], [4.695, 7.556, 21.871], [3.449, 0.553, 23.456], [6.11, 2.302, 22.346], [6.075, 7.639, 18.32], [2.048, 5.798, 18.343], [2.624, 9.522, 17.514], [9.947, 4.055, 21.86], [0.169, 2.292, 20.215], [9.946, 0.554, 21.864], [4.745, 2.306, 23.822], [5.898, 9.322, 20.246], [4.695, 0.556, 21.868], [0.863, 5.803, 22.346], [5.785, 4.494, 18.042], [0.652, 9.177, 20.222], [3.569, 2.651, 15.284], [9.944, 7.554, 21.861], [1.976, 7.555, 22.066], [1.144, 9.012, 16.417], [9.994, 2.305, 23.82], [7.554, 9.304, 23.87], [7.553, 5.799, 23.875], [7.265, 9.394, 18.698], [6.11, 9.303, 22.348], [8.335, 3.708, 18.567], [3.278, 2.278, 19.879], [2.303, 2.303, 23.881], [9.898, 7.573, 19.732], [10.087, 0.38, 19.734], [3.129, 7.585, 14.072], [2.304, 9.304, 23.881], [8.803, 9.183, 15.596], [3.448, 7.553, 23.458], [7.225, 0.553, 22.054], [4.695, 4.06, 21.87], [1.975, 0.553, 22.068], [3.176, 7.592, 18.08], [0.863, 2.302, 22.35], [5.957, 2.416, 20.001], [7.268, 5.942, 18.264], [5.89, 5.8, 20.207], [9.995, 9.299, 23.82], [8.699, 7.549, 23.447], [9.914, 4.186, 19.747], [7.552, 2.3, 23.869], [4.496, 0.655, 19.676], [4.525, 7.624, 19.676], [0.862, 9.302, 22.349], [4.49, 4.218, 16.369], [7.226, 4.053, 22.056], [6.473, 8.238, 14.726], [8.436, 0.803, 18.529], [3.457, 9.498, 19.527], [7.222, 7.551, 22.062], [3.448, 4.053, 23.457], [9.994, 5.8, 23.817], [8.698, 4.05, 23.445], [0.669, 5.857, 20.237], [3.552, 0.967, 17.559], [4.745, 5.804, 23.832], [8.653, 9.278, 20.094], [2.302, 5.804, 23.877], [4.572, 4.155, 19.765], [8.647, 5.926, 19.739], [5.944, 0.41, 18.215], [4.747, 9.305, 23.826], [6.108, 5.8, 22.354], [0.778, 10.224, 9.085], [4.685, 8.413, 14.547], [6.694, 3.753, 13.909], [7.797, 6.329, 12.906], [7.851, 5.814, 16.33], [0.421, 6.952, 17.996], [10.016, 7.885, 16.38], [0.873, 4.04, 18.396], [5.348, 7.052, 12.738], [2.735, 5.543, 16.422], [1.939, 6.187, 14.725], [3.386, 5.823, 19.883], [1.135, 0.493, 18.41], [6.954, 5.701, 14.564], [4.936, 0.955, 15.695], [6.776, 0.251, 15.304], [1.224, 2.413, 16.228], [1.986, 2.306, 18.113], [4.23, 0.439, 12.262], [4.112, 9.582, 15.869], [5.164, 5.763, 15.381], [1.792, 4.315, 14.25], [3.718, 7.86, 11.863]]}, "structure_after_r2SCAN": {"cell_angstrom": [10.5, 10.5, 29.0], "elements": "Si Si O O Si O Si O Si Si O O O O O O Si O O Si O O Si O O O O O Si O O O O Si O O Si Si O O Si O Si Si O O Si Si O O O O O O Si O O O O O O O Si O O Si O Si Si O O Si O O O Hf Hf O Hf Hf O Hf Hf O O O O O O Hf O O O O O O O O O Hf Hf O O O Hf Hf O O O Hf O O O O Hf O Hf O O Hf Hf O Hf Hf Hf Hf O O O O O Hf O Hf O O O O O Hf O O O Hf O Al O O O O Sn O O O Sn O O Sn Sn O O Sn Al O O O Sn", "tags": "10101111000111100010000110110000000110011110001110101001110001100001000111221222111212212211122122212112111212222121112212112121112222112121112211111111111111111111111", "positions_angstrom": [[1.785, 2.17, 11.883], [3.743, 7.962, 6.159], [0.252, 6.94, 14.417], [6.683, 7.696, 8.054], [6.797, 7.133, 11.792], [1.224, 7.754, 9.536], [7.856, 9.602, 14.492], [2.693, 5.611, 9.166], [7.82, 4.75, 7.212], [2.595, 2.684, 7.488], [5.491, 1.182, 6.325], [3.062, 9.68, 10.89], [2.83, 6.082, 11.974], [5.188, 1.583, 13.484], [5.309, 0.262, 10.715], [7.615, 5.301, 8.73], [2.109, 6.927, 8.468], [10.08, 1.79, 8.324], [4.718, 8.155, 10.029], [6.416, 6.373, 8.938], [4.412, 10.348, 8.287], [3.906, 3.559, 7.807], [4.159, 0.345, 6.751], [8.613, 9.831, 13.049], [4.629, 9.481, 13.047], [9.396, 4.462, 7.048], [4.293, 4.03, 12.803], [6.314, 2.603, 11.465], [6.806, 7.455, 6.442], [1.114, 6.364, 7.336], [6.284, 1.548, 8.821], [2.072, 2.208, 8.924], [2.573, 7.153, 5.306], [4.028, 4.717, 8.928], [5.128, 5.672, 8.275], [0.611, 1.529, 10.923], [10.528, 8.84, 9.3], [6.64, 1.864, 7.256], [7.368, 5.939, 6.186], [1.888, 3.751, 11.495], [2.015, 2.891, 14.703], [1.558, 1.895, 13.471], [8.397, 9.677, 11.455], [9.496, 8.738, 6.514], [3.752, 9.564, 5.858], [1.523, 3.654, 6.815], [5.636, 3.096, 12.921], [0.772, 1.299, 9.326], [4.301, 4.214, 10.4], [0.493, 5.216, 5.119], [6.387, 6.277, 10.524], [6.892, 3.44, 6.979], [3.247, 1.62, 11.588], [9.544, 8.254, 8.075], [1.056, 6.641, 5.744], [7.23, 8.588, 11.26], [9.692, 9.113, 10.654], [7.905, 0.578, 10.757], [3.296, 7.754, 7.723], [2.926, 1.389, 6.597], [8.011, 1.134, 6.858], [6.057, 2.638, 16.267], [3.289, 4.536, 11.634], [10.473, 7.84, 5.561], [5.292, 7.533, 5.826], [9.605, 1.288, 6.83], [10.063, 10.273, 6.449], [6.527, 1.36, 10.415], [0.107, 3.94, 6.111], [7.954, 8.522, 5.972], [10.096, 2.412, 5.722], [4.311, 9.704, 9.787], [3.761, 4.056, 17.631], [8.993, 7.873, 17.697], [2.467, 4.164, 21.617], [9.187, 0.663, 22.999], [7.443, 2.398, 17.768], [5.185, 7.669, 21.423], [3.94, 0.665, 23.008], [6.601, 2.415, 21.898], [6.468, 7.752, 17.918], [2.463, 5.88, 17.913], [2.906, 9.584, 17.215], [10.438, 4.168, 21.413], [0.624, 2.411, 19.77], [10.436, 0.666, 21.416], [5.236, 2.419, 23.375], [6.379, 9.485, 19.791], [5.186, 0.669, 21.421], [1.354, 5.915, 21.898], [6.157, 4.686, 17.567], [1.109, 9.256, 19.764], [3.642, 2.927, 15.096], [10.435, 7.667, 21.414], [2.466, 7.667, 21.618], [1.341, 9.141, 16.203], [10.484, 2.418, 23.373], [8.044, 9.416, 23.422], [8.044, 5.911, 23.428], [7.72, 9.486, 18.219], [6.601, 9.415, 21.9], [8.704, 3.891, 18.168], [3.755, 2.4, 19.46], [2.793, 2.416, 23.434], [10.353, 7.657, 19.319], [10.502, 0.487, 19.316], [3.198, 7.734, 13.901], [2.794, 9.416, 23.433], [8.947, 9.343, 15.656], [3.938, 7.666, 23.01], [7.716, 0.665, 21.607], [5.186, 4.173, 21.423], [2.466, 0.666, 21.62], [3.497, 7.682, 17.725], [1.353, 2.415, 21.902], [6.426, 2.5, 19.538], [7.696, 6.031, 18.009], [6.381, 5.887, 19.774], [10.485, 9.412, 23.373], [9.19, 7.662, 23.0], [10.338, 4.311, 19.326], [8.043, 2.413, 23.422], [4.962, 0.742, 19.251], [4.94, 7.735, 19.249], [1.352, 9.415, 21.902], [4.817, 4.418, 15.886], [7.716, 4.166, 21.608], [6.826, 8.314, 14.493], [8.842, 0.949, 18.127], [3.912, 9.59, 19.161], [7.713, 7.663, 21.615], [3.938, 4.165, 23.009], [10.485, 5.913, 23.37], [9.189, 4.163, 22.998], [1.155, 5.967, 19.796], [3.897, 1.028, 17.196], [5.236, 5.916, 23.385], [9.112, 9.397, 19.626], [2.793, 5.916, 23.429], [5.014, 4.258, 19.298], [9.101, 6.017, 19.478], [6.34, 0.488, 17.696], [5.238, 9.418, 23.379], [6.599, 5.913, 21.906], [0.846, 10.21, 8.969], [4.954, 8.224, 14.433], [6.462, 4.02, 13.996], [7.935, 6.396, 12.682], [8.291, 5.97, 16.024], [0.748, 6.907, 17.535], [10.293, 7.927, 16.033], [1.271, 4.153, 17.978], [5.438, 7.127, 12.693], [2.999, 5.629, 15.928], [2.038, 6.173, 14.248], [3.862, 5.911, 19.449], [1.609, 0.593, 18.127], [7.185, 6.053, 14.44], [5.261, 0.926, 15.599], [7.066, 0.406, 14.966], [1.371, 2.337, 16.055], [2.383, 2.427, 17.784], [4.312, 0.486, 12.28], [4.456, 9.521, 15.709], [5.361, 6.307, 15.194], [1.521, 4.314, 14.103], [3.746, 7.953, 11.885]]}, "run_times": ["melt and quench of 2 cells with the learned potential PET-MAD, 64 runs (167 atoms): 3,048 to 6,376 s each on 4 vCPUs (AMD EPYC, Intel Xeon).", "r²SCAN relaxation, 128 runs (167 atoms): 121 to 1,069 s each on 16 vCPUs (AMD EPYC, Intel Xeon).", "HSE06 single point, 2 runs (167 atoms): 649 to 962 s each on 16 vCPUs (Intel Xeon)."]}